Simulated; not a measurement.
{"series": "The Σ83 (992)[1-10] symmetric tilt boundary in bcc crystals", "what_changes": "the crystal", "about": "These values are gathered from the members' own records, and the series may have further members that aren't given here. A pair of members is compared in the methods that have both. The methods disagree on it if two put it in opposite orders, each by more than any stated margin, and it's otherwise too close to tell if one is within that margin. Signs are counted likewise. A percentage is null where the mean size is within the margin. Agreement between methods doesn't show that they're right.", "quantities": [{"quantity": "the boundary's energy, in J/m²", "methods_and_checks": ["DFT at 0 K in the DFT code, on the lowest form that a search with potentials found, but for any that was set aside. r²SCAN relaxed it, and PBEsol and RPBE are single points, scaled to their own bulk volumes. The parted faces keep the boundary's repeat, with no larger reconstruction, and may keep part of the boundary. This sort missed its lab check, of clean boundaries in metals. The median of three of our higher-energy boundaries stood for a polycrystal. The energies were measured hot, and ours are at 0 K. Works of separation are unchecked."], "members": [{"member": "Mo", "r²SCAN": 1.888, "PBEsol": 1.859, "RPBE": 1.701}, {"member": "Ta", "note": "The grains are distorted even in their middles (an atom's neighbours lie up to 0.16 Å from their places), so the two boundaries interact. ", "r²SCAN": 1.218, "PBEsol": 1.256, "RPBE": 1.149}, {"member": "W", "r²SCAN": 2.458, "PBEsol": 2.356, "RPBE": 2.198}], "agreement": {"margin": 0.02, "all methods": {"on_each_member's_sign": {"agree": 3, "disagree": 0}, "on_each_pair's_order": {"agree": 3, "disagree": 0}}, "PBEsol against r²SCAN": {"on_each_member's_sign": {"agree": 3, "disagree": 0}, "on_each_pair's_order": {"agree": 3, "disagree": 0}, "mean_difference": -0.031, "mean_absolute_difference_as_percent_of_the_mean_size": 3.0, "mean_absolute_difference_in_changes_between_members_as_percent_of_their_mean_size": 11.3}, "RPBE against r²SCAN": {"on_each_member's_sign": {"agree": 3, "disagree": 0}, "on_each_pair's_order": {"agree": 3, "disagree": 0}, "mean_difference": -0.172, "mean_absolute_difference_as_percent_of_the_mean_size": 9.3, "mean_absolute_difference_in_changes_between_members_as_percent_of_their_mean_size": 15.4}}}, {"quantity": "the work of separation, in J/m²", "methods_and_checks": ["DFT at 0 K in the DFT code, on the lowest form that a search with potentials found, but for any that was set aside. r²SCAN relaxed it, and PBEsol and RPBE are single points, scaled to their own bulk volumes. The parted faces keep the boundary's repeat, with no larger reconstruction, and may keep part of the boundary. This sort missed its lab check, of clean boundaries in metals. The median of three of our higher-energy boundaries stood for a polycrystal. The energies were measured hot, and ours are at 0 K. Works of separation are unchecked."], "members": [{"member": "Mo", "r²SCAN": 4.53, "PBEsol": 4.79, "RPBE": 3.89}, {"member": "Ta", "note": "The grains are distorted even in their middles (an atom's neighbours lie up to 0.16 Å from their places), so the two boundaries interact. ", "r²SCAN": 4.28, "PBEsol": 4.33, "RPBE": 3.63}, {"member": "W", "r²SCAN": 5.07, "PBEsol": 5.25, "RPBE": 4.39}], "agreement": {"margin": 0.04, "all methods": {"on_each_member's_sign": {"agree": 3, "disagree": 0}, "on_each_pair's_order": {"agree": 3, "disagree": 0}}, "PBEsol against r²SCAN": {"on_each_member's_sign": {"agree": 3, "disagree": 0}, "on_each_pair's_order": {"agree": 3, "disagree": 0}, "mean_difference": 0.163, "mean_absolute_difference_as_percent_of_the_mean_size": 3.5, "mean_absolute_difference_in_changes_between_members_as_percent_of_their_mean_size": 26.6}, "RPBE against r²SCAN": {"on_each_member's_sign": {"agree": 3, "disagree": 0}, "on_each_pair's_order": {"agree": 3, "disagree": 0}, "mean_difference": -0.657, "mean_absolute_difference_as_percent_of_the_mean_size": 14.2, "mean_absolute_difference_in_changes_between_members_as_percent_of_their_mean_size": 5.1}}}, {"quantity": "the excess volume, in Å³/Å²", "methods_and_checks": ["DFT at 0 K in the DFT code, on the lowest form that a search with potentials found, but for any that was set aside. r²SCAN relaxed it, and PBEsol and RPBE are single points, scaled to their own bulk volumes. The parted faces keep the boundary's repeat, with no larger reconstruction, and may keep part of the boundary. This sort missed its lab check, of clean boundaries in metals. The median of three of our higher-energy boundaries stood for a polycrystal. The energies were measured hot, and ours are at 0 K. Works of separation are unchecked."], "members": [{"member": "Mo", "r²SCAN": 0.19}, {"member": "Ta", "note": "The grains are distorted even in their middles (an atom's neighbours lie up to 0.16 Å from their places), so the two boundaries interact. ", "r²SCAN": 0.1}, {"member": "W", "r²SCAN": 0.28}]}]}